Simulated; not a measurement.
{"step": "Si2Cl6* → 2 SiCl3*", "covered_by": "F*, 20 in the cell, or 14.8 a nm²", "face": "Mo₃Si(110)", "about": "Part of a network of reactions for the thermal atomic layer deposition of Mo3Si on itself. The slab was cut from the crystal at rev-vdW-DF2's lattice (a = 4.891 Å), and is 6.7 Å thick, with its lowest 44% of atoms held and Si outermost. In rev-vdW-DF2 it had the lowest surface energy of 15 endings of 5 low-index faces that aren't polar, each in its smallest cell, at chemical potentials midway between those of the film's equilibria with its two neighbouring solids. In rev-vdW-DF2's tests of this slab with Cl, CO and an adatom, a finer k-mesh than the energies' moved an energy of adsorption by up to 0.008 eV (0.5%), a wider cell (where the site was the same) by 0.005 eV (0.3%), and more held layers by 0.05 eV (3.1%), where the percentages are of those energies' mean size.", "method": "Plane-wave PAW DFT in our DFT code. rev-vdW-DF2 made the structures and vibrations, from starts that learned potentials proposed, and r²SCAN+rVV10, optB88-vdW and RPBE are single points on those structures. optB88-vdW is close kin to rev-vdW-DF2, so their agreement shows little. RPBE has no dispersion, so it binds large fragments too weakly, to the slab and to each other. A star marks what is adsorbed. Energies are electronic, with no zero-point energy unless they say so. PET-MAD ran with D3 dispersion. The slab is Mo48Si24, with its lowest 32 atoms held, in a cell of 1.35 nm² by 27.5 Å, with a dipole correction. Its k-mesh is 2×2 shifted for structures and 3×3 shifted for energies, which are extrapolated from a Gaussian smearing of 0.2 eV. Each energy had a search for lower electronic states. rev-vdW-DF2's also tested for a magnet, and the other methods have spin only where it found one. In a bond or a structure the slab's atoms are marked (s) and the layer's (l), and z is from the slab's highest atom under the layer alone. Atoms count as bonded within 1.22 times the sum of their covalent radii plus 0.1 Å, and hollows of different stacking aren't told apart. Wavenumbers are with the slab held still, so by the reduced mass the stretch of a bond to one of its atoms is too low, by up to about half where that atom is much the lighter. The layer is held still too, so the stretch of a heavy atom's bond to one of its light atoms can be several times too low. The layer's copies are spectators, and whatever the equation names is added to them. Every structure has that same count, which stay whole on the slab but are arranged anew, and its energy is taken against the layer alone, as its own search arranged it, which needn't be the lowest way. What is added can squeeze the spectators into the rest of a small cell, which can cost more than on a wide face at this coverage. Only a metal atom that is added, bare or in a complex, may bond to spectators, and not if one of its ligands is their like. Any other bond to one counts as another species, and so as another step. Whether such a layer would form, or last at a process's temperature, isn't tested here. Each reactant and product is at its lowest found, in a cell of its own with the whole layer. But Si2Cl6* was sought by landing the free molecule, so a lower form may lie behind a barrier. A path may pass through such a form, and the values still count from the given one.", "the_layer_alone_in_rev-vdW-DF2": {"copies_by_their_bonds": {"F to 1 Mo and 1 Si": 13, "F to 1 Si": 7}, "it_rebuilds_the_face": "It moves atoms of the slab by up to about 1.2 Å."}, "search": "The learned potential PET-MAD began 36 scans and 80 guesses with the bonds half made, tried tops in 96 further arrangements of the spectators, and refined the lowest.", "known_errors": ["Against 15 barriers of small molecules on Ru, Rh, Ir and NiAl, derived from measurements (three are those of functionals that match molecular beams, one of them RPBE), the mean absolute error was 0.41 eV (46% of the mean size) in rev-vdW-DF2, 0.50 (55%) in r²SCAN+rVV10, 0.35 (39%) in optB88-vdW and 0.16 (18%) in RPBE. On average rev-vdW-DF2 put the 7 from the gas 0.56 eV (77%) too low, the 5 splittings on the surface 0.29 eV (31%) too low and the 3 recombinations 0.28 eV (22%) too high. In rev-vdW-DF2, 29 differences between them of over 0.2 eV (0.87 on average) were 58% off, and 86% had the right sign. So rev-vdW-DF2 missed our pass mark (0.2 eV and 25%, with differences under 50% off and 85% right in sign). RPBE met it. Trends between faces are barely tested. No measured case had a halogen, a precursor or a large ligand, or was on Mo or a silicide.", "That check is of clean faces. Among spectators only two values were checked, water's binding among O on Ru and CO's barrier to burning among O on Rh (with 0.44 of a layer, against the measured 0.5), and the mean absolute error was 0.18 eV (20% of the mean size) in rev-vdW-DF2, 0.33 (37%) in r²SCAN+rVV10, 0.18 (21%) in optB88-vdW and 0.27 (30%) in RPBE. These are too few for a pass.", "A lower arrangement may exist. A fragment that is no step's reactant has seldom had such a start.", "Of 161 random states and tops on covered faces, a search twice as long from another seed found one lower by over 0.1 eV for 29 (18%), by 1.12 eV at most, and only a higher one for 25. It found one for 1 of the 2 that had none.", "In 14 random cases with no spin in the narrower cells, VASP's r²SCAN+rVV10 gave the saddles' heights over their two ends within 0.008 eV of this program's on average (1.0% of their mean size), and 0.04 eV at worst."], "outcome": "Its barrier is unknown, which doesn't show that the step is slow. The search with the potential found no path from these reactants to these products. That may mean that the layer leaves it no room or reacts with it, or only that the search failed.", "reaction_energy_eV": {"covered": {"rev-vdW-DF2": 0.16, "r²SCAN+rVV10": -0.19, "optB88-vdW": 0.1, "RPBE": 2.55, "range": "2.74 eV, 365% of their mean size (0.35 eV without RPBE)", "signs": "differ"}, "clean": {"rev-vdW-DF2": -2.06, "r²SCAN+rVV10": -1.88, "optB88-vdW": -2.0, "RPBE": -2.04}}, "notes": ["Si2Cl6* is bound differently on the clean face (Cl to 1 Mo (×3)), so the two faces' values are of unlike states."], "doubts": ["Some of these results are doubtful; see the notes after them."], "notes_on_the_results": {"doubts": ["Si2Cl6*, with the layer, moves an atom of the slab by about 1.18 Å, so it doesn't simply lie on the face as that was cut.", "SiCl3*, with the layer, moves an atom of the slab by about 1.26 Å, so it doesn't simply lie on the face as that was cut."]}, "run_times": ["a search for a fragment's layers with the learned potential PET-MAD (104 atoms): 5,550 s on 16 vCPUs (AMD EPYC).", "anneals by molecular dynamics, and relaxations with a learned potential, and not DFT (92 atoms): 136 s on one shared H100.", "relaxations with a learned potential, and not DFT (92 atoms): 2 s on one shared H100.", "rev-vdW-DF2 relaxation of a slab in our DFT code, 4 runs (92 atoms): 102 to 114 s each on 16 vCPUs (AMD EPYC).", "rev-vdW-DF2 single point on a slab in our DFT code, with a search for lower electronic states (92 atoms): 366 s on 16 vCPUs (Intel Xeon).", "a search for a fragment's poses with the learned potential PET-MAD (80 atoms): 651 s on 16 vCPUs (AMD EPYC).", "a search for a step's saddles with the learned potential PET-MAD, 2 runs (80 to 100 atoms): 2,164 to 5,071 s each on 16 vCPUs (AMD EPYC, Intel Xeon).", "a search for a fragment's poses among spectators with the learned potential PET-MAD (100 atoms): 1,109 s on 16 vCPUs (AMD EPYC)."]}